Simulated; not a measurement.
{"formula": "MnRhIrGa", "space_group": "F-43m", "property": "relaxed structure and formation energy", "method": {"name": "r²SCAN", "program": "our DFT code", "known_error": "On magnetic metals in our tests, it missed measured formation enthalpies by 0.08 eV per atom and volumes by 2% on average. Its competing phases and elements may have used any of our builds. Put on one zero, their energies agreed within 0.13 meV per atom in nine of ten, but about one magnetic run in fifty ended in another state."}, "notes": ["A learned potential took the relaxation's first steps, and DFT finished it. No distortion of lower symmetry was looked for, except any that an order of spins or orbitals brings, so the crystal may be unstable against one.", "The values with spin–orbit coupling rest on a further run, with no atom moved and the spins started along c. All the others leave it out. In our tests on six compounds, our DFT code and VASP differed by 0.01 eV per atom on average in the coupling's effect on the formation energy.", "The hull is built from a list of measured and predicted phases of these elements, in the same method. Most of those were relaxed by a learned potential and then loosely by DFT, which in a few left the potential's cell as it was.", "In our tests the cohesive energies of 22 transition metals missed by 0.4 eV per atom on average, and a compound carries its elements' errors in proportion.", "The states at the Fermi level are averaged over about 0.1 eV.", "Our list of phases has no other structure of this formula, so none was compared.", "r²SCAN can give a metal moments that are too large, or that the real one lacks, and can choose the wrong order."], "caution": "Some of these results are doubtful; see the notes after them.", "values": {"formation_energy_eV_per_atom": -0.597, "energy_above_hull_meV_per_atom": 17, "cohesive_energy_eV_per_atom": 5.26, "band_gap_eV": 0.0, "states_at_fermi_level_per_eV_per_atom": 0.45, "unenhanced_sommerfeld_coefficient_mJ_per_K2_per_mol_of_atoms": 1.07, "density_g_per_cm3": 12.66, "volume_Å3_per_atom": 13.77, "magnetic_order": "antiferromagnetic", "kind_of_order_is_decided_in_this_method": true, "net_moment_μB_per_formula_unit": 0.0, "formation_energy_with_spin_orbit_eV_per_atom": -0.586, "band_gap_with_spin_orbit_eV": 0.0, "states_at_fermi_level_with_spin_orbit_per_eV_per_atom": 0.45, "dimensions_of_bonding": 3, "is_polar": false, "nearest_neighbours_Å": {"Mn–Ir": 2.62, "Mn–Rh": 2.62, "Rh–Ga": 2.62}, "neighbours": {"Mn": "4 Rh at 2.62 Å, 4 Ir at 2.62 Å and 6 Ga at 3.02 Å", "Rh": "4 Mn at 2.62 Å, 4 Ga at 2.62 Å and 6 Ir at 3.02 Å", "Ir": "4 Mn at 2.62 Å, 4 Ga at 2.62 Å and 6 Rh at 3.02 Å", "Ga": "4 Rh at 2.62 Å, 4 Ir at 2.62 Å and 6 Mn at 3.02 Å"}, "lowest_mixture_of_other_formulas": [{"formula": "MnRh4Ga3", "space_group": "R-3m", "share_of_atoms": 0.5, "formation_energy_eV_per_atom": -0.741, "structure_is_by_analogy": true}, {"formula": "MnIr", "space_group": "P4/mmm", "share_of_atoms": 0.25, "formation_energy_eV_per_atom": -0.471, "structure_is_by_analogy": true}, {"formula": "Ir2MnGa", "space_group": "Fm-3m", "share_of_atoms": 0.25, "formation_energy_eV_per_atom": -0.503, "structure_is_from": "the Materials Project"}], "energy_above_that_mixture_meV_per_atom": 17}, "structure": {"cell": {"a": 6.039}, "sites": [["Mn", "4a", 0, 0, 0], ["Rh", "4c", 0.25, 0.25, 0.25], ["Ir", "4d", 0.75, 0.75, 0.75], ["Ga", "4b", 0.5, 0.5, 0.5]], "relaxed_in": "r²SCAN", "before_relaxation": {"source": "a calculated one from the Alexandria database", "space_group": "F-43m", "cell": {"a": 6.073}, "sites": [["Mn", "4a", 0, 0, 0], ["Rh", "4c", 0.25, 0.25, 0.25], ["Ir", "4d", 0.75, 0.75, 0.75], ["Ga", "4b", 0.5, 0.5, 0.5]]}}, "notes_on_the_results": {"notes": ["The formation energy is relative to antiferromagnetic δ-Mn (lower in r²SCAN than its usual form), fcc Rh, fcc Ir and α-Ga.", "In its magnetic order, a distortion strains the crystal by up to 0.2% and shifts atoms by up to 0.01 Å, which is averaged out in the structure that is given."]}, "run_times": {"relaxation_and_ground_state": ["The learned potential PET-OMat, first guess at the structure, which DFT may not use (4 atoms): 10 s on 4 vCPUs (Intel Xeon).", "Our DFT code, r²SCAN single point, 7 runs (spin-polarised): from 6 s (4 atoms, 9×9×9 k-mesh, light settings) to 21 s (8 atoms, 512 k-points, light settings) on 4 vCPUs (AMD EPYC), summing to 75 s.", "Our DFT code, r²SCAN single point, 2 runs (spin-polarised): 11 s (16 atoms, 256 k-points, light settings) and 16 s (8 atoms, 2,048 k-points) on 16 vCPUs (AMD EPYC).", "Our DFT code, r²SCAN relaxation (4 atoms, 9×9×9 k-mesh, spin-polarised, 4 steps): 11 s on 4 vCPUs (AMD EPYC).", "Our DFT code, r²SCAN relaxation, 2 runs (spin-polarised): 6 s (4 atoms, 16×16×16 k-mesh, 4 steps) and 10 s (8 atoms, 392 k-points, 5 steps) on 16 vCPUs (AMD EPYC).", "Our DFT code, r²SCAN single point with band energies (8 atoms, 2,048 k-points, bands at 213 k-points, spin-polarised): 25 s on 16 vCPUs (AMD EPYC).", "Our DFT code, r²SCAN single point with density of states (8 atoms, 196 k-points, 1,568-point k-mesh for the density of states, spin-polarised): 16 s on 16 vCPUs (Intel Xeon).", "Our DFT code, r²SCAN+SOC single point with density of states (8 atoms, 196 k-points, 1,568-point k-mesh for the density of states): 31 s on 16 vCPUs (AMD EPYC).", "Together these used 37 vCPU-minutes."]}}